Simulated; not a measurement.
{"formula": "GaSnBi2", "space_group": "P4/mmm", "property": "relaxed structure and formation energy", "method": {"name": "r²SCAN+rVV10", "program": "dft"}, "notes": ["A learned potential took the relaxation's first steps, and DFT finished it. No distortion of lower symmetry was looked for, except any that an order of spins or orbitals brings, so the crystal may be unstable against one.", "The values with spin–orbit coupling rest on a further run, with no atom moved. All the others leave it out.", "The hull is built from a list of measured and predicted phases of these elements, in the same method. Most of those were relaxed by a learned potential and then loosely by DFT, which in a few left the potential's cell as it was.", "Without spin–orbit coupling, which lowers free atoms of Tl, Pb, Bi and Po, the cohesive energy is too high.", "The states at the Fermi level are averaged over about 0.1 eV.", "Our list of phases has no other structure of this formula, so none was compared."], "structure": {"cell": {"a": 4.83, "c": 4.727}, "sites": [["Ga", "1a", 0, 0, 0], ["Sn", "1c", 0.5, 0.5, 0], ["Bi", "2e", 0, 0.5, 0.5]], "relaxed_in": "r²SCAN+rVV10", "before_relaxation": {"source": "a calculated one from the Alexandria database", "space_group": "P4/mmm", "cell": {"a": 4.833, "c": 4.9}, "sites": [["Ga", "1a", 0, 0, 0], ["Sn", "1c", 0.5, 0.5, 0], ["Bi", "2e", 0, 0.5, 0.5]]}}, "values": {"formation_energy_eV_per_atom": 0.218, "energy_above_hull_meV_per_atom": 218, "cohesive_energy_eV_per_atom": 2.68, "band_gap_eV": 0.0, "states_at_fermi_level_per_eV_per_atom": 0.52, "unenhanced_sommerfeld_coefficient_mJ_per_K2_per_mol_of_atoms": 1.23, "density_g_per_cm3": 9.13, "volume_Å3_per_atom": 27.57, "magnetic_order": "none", "formation_energy_with_spin_orbit_eV_per_atom": 0.227, "band_gap_with_spin_orbit_eV": 0.0, "states_at_fermi_level_with_spin_orbit_per_eV_per_atom": 0.62, "dimensions_of_bonding": 3, "is_polar": false, "nearest_neighbours_Å": {"Ga–Bi": 3.38, "Sn–Bi": 3.38}, "neighbours": {"Ga": "8 Bi at 3.38 Å and 4 Sn at 3.42 Å [cuboctahedron]", "Sn": "8 Bi at 3.38 Å and 4 Ga at 3.42 Å [cuboctahedron]", "Bi": "4 Ga at 3.38 Å, 4 Sn at 3.38 Å and 4 Bi at 3.42 Å [cuboctahedron]"}, "lowest_mixture_of_other_formulas": [{"formula": "Bi", "share_of_atoms": 0.5}, {"formula": "Ga", "share_of_atoms": 0.25}, {"formula": "Sn", "share_of_atoms": 0.25}], "energy_above_that_mixture_meV_per_atom": 218}, "notes_on_the_results": {"notes": ["The formation energy is relative to α-Ga, grey Sn and rhombohedral Bi.", "No moments survive from a start with parallel spins."], "on_the_method": {"known_error": "On compounds with a large volume per atom in our tests, it missed measured formation enthalpies by 0.06 eV per atom and volumes by 1.7% on average. Its competing phases and elements may have used any of our builds. Put on one zero, their energies agreed within 0.13 meV per atom in nine of ten, but about one magnetic run in fifty ended in another state."}}, "run_times": {"relaxation_and_ground_state": ["The learned potential PET-MAD, first guess at the structure, which DFT may not use (4 atoms): 9 s on 4 vCPUs (AMD EPYC).", "r²SCAN+rVV10 single point, 3 runs (4 atoms): from 5 s (288 k-points, light settings) to 10 s (288 k-points, spin-polarised, light settings) on 4 vCPUs (Intel Xeon), summing to 22 s.", "r²SCAN+rVV10 relaxation (4 atoms, 320 k-points, 6 steps): 12 s on 4 vCPUs (Intel Xeon).", "r²SCAN+rVV10 relaxation (4 atoms, 1,936 k-points, 8 steps): 14 s on 16 vCPUs (Intel Xeon).", "r²SCAN+rVV10 single point with band energies (4 atoms, 384 k-points, bands at 193 k-points): 11 s on 4 vCPUs (Intel Xeon).", "r²SCAN+rVV10 single point with density of states (4 atoms, 1,372 k-points): 26 s on 4 vCPUs (Intel Xeon).", "r²SCAN+rVV10+SOC single point with density of states (4 atoms, 1,372 k-points): 9 s on 16 vCPUs (AMD EPYC).", "Together these used 11 vCPU-minutes."]}}